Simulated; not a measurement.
{"formula": "Ca4Ti3O10", "space_group": "Pbca", "property": "effective masses", "method": {"name": "r²SCAN without spin–orbit coupling or phonons, as the bare bands' conductivity masses, averaged over each edge's carriers at 300 K", "program": "The DFT code and BoltzTraP2 26.3.1", "known_error": "We have no test on bands as narrow as its holes', whose masses depend strongly on the functional, and whose real carriers often hop as small polarons, while in our tests the electrons' masses of 12 semiconductors were 8% off HSE06's."}, "notes": ["A carrier's mass is the harmonic mean over directions.", "The distance to the next band is the least at one k-point, among the states within 0.1 eV of the edge.", "Coordinates of k are in the reciprocal axes of the conventional cell.", "The remaining notes are on the crystal's structure and ground state.", "The gap in r²SCAN is typically 20 to 30% too narrow, by our tests."], "values": {"electron_mass_mₑ": 0.96, "electron_masses_by_direction_mₑ": {"along b": 0.57, "along a": 0.75, "along c": 24}, "electron_density_of_states_mass_mₑ": 1.6, "effective_density_of_conduction_states_at_300_K_per_cm3": 4.9e+19, "conduction_bottom_at": "Γ", "distance_to_the_next_conduction_band_eV": 0.0, "hole_mass_mₑ": 6.4, "hole_masses_by_direction_mₑ": {"along a": 3.8, "along b": 5.4, "along c": 45}, "hole_density_of_states_mass_mₑ": 14, "effective_density_of_valence_states_at_300_K_per_cm3": 1.3e+21, "valence_top_at": "near k = (0.46, 0.39, 0)", "distance_to_the_next_valence_band_eV": 0.0}, "structure": {"cell": {"a": 5.392, "b": 5.453, "c": 27.007}, "sites": [["Ca", "8c", 0.0056, 0.0391, 0.4304], ["Ca", "8c", 0.0073, 0.5408, 0.7949], ["Ti", "4a", 0, 0, 0], ["Ti", "8c", 0.0005, 0.0082, 0.8578], ["O", "8c", 0.0644, 0.5193, 0.2877], ["O", "8c", 0.0736, 0.5175, 0.5704], ["O", "8c", 0.2104, 0.7125, 0.1512], ["O", "8c", 0.2107, 0.7081, 0.8692], ["O", "8c", 0.2093, 0.7095, 0.9891]], "relaxed_in": "r²SCAN", "starting_structure": "a calculated one from the Materials Project"}, "ground_state": {"method": "r²SCAN", "program": "dft", "energy_above_hull_meV_per_atom": 7, "magnetic_order": "none"}, "run_times": {"this_property": ["r²SCAN single point with band energies, 6 runs (68 atoms, 18 k-points): from 18 s (bands at 1 k-point) to 3.8 min (bands at 320 k-points) on 16 vCPUs (AMD EPYC), summing to 12 min.", "BoltzTraP2, band interpolation and Boltzmann transport (68 atoms, 38 bands, 373 irreducible k-points): 5 s on 4 vCPUs (AMD EPYC).", "Together these used 3.1 vCPU-hours."]}}